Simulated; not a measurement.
{"formula": "InAlP2", "space_group": "I-42d", "property": "relaxed structure and ground state", "method": {"name": "optB88-vdW", "program": "VASP 6.6.1", "in_general": "The crystal is relaxed with density functional theory in VASP, a plane-wave PAW code, using optB88-vdW, a nonlocal van der Waals functional, with spin. DFT starts from a learned potential's guess (PET-MAD or PET-OMat) where that lies near the starting structure, and from the starting structure too where the guess goes far. A few collinear magnetic orders are tried wherever a moment survives, and the relaxation keeps the starting symmetry unless such an order lowers it. All this is at 0 K, for perfectly ordered crystals, without zero-point energy, spin–orbit coupling or a Hubbard U. VASP gives the energies, forces and stresses, and our own optimiser moves the atoms and the cell, with the stress corrected for the finite cutoff.", "caveats": ["The real crystal is zinc blende with In and Al at random. This is an ordered model of it, of the chalcopyrite type."]}, "values": {"volume_Å3_per_atom": 23.28, "density_g_per_cm3": 3.63, "formation_energy_eV_per_atom": -0.495, "band_gap_eV": 1.64, "least_direct_gap_eV": 1.64, "magnetic_order": "none"}, "structure": {"cell": {"a": 5.721, "c": 11.382}, "sites": [["In", "4a", 0, 0, 0], ["Al", "4b", 0, 0, 0.5], ["P", "8d", 0.2788, 0.25, 0.125]], "relaxed_in": "optB88-vdW", "starting_structure": "a calculated one from the Alexandria database", "before_relaxation": {"space_group": "I-42d", "cell": {"a": 5.725, "c": 11.394}, "sites": [["In", "4a", 0, 0, 0], ["Al", "4b", 0, 0, 0.5], ["P", "8d", 0.2781, 0.25, 0.125]]}}, "notes_on_the_results": {"notes": ["Relaxed InAlP₂: space group I-42d, 8 atoms in the primitive cell, 23.28 Å³ per atom, 3.63 g/cm³", "Neighbours: In has 4 P at 2.57 Å [InP₄ tetrahedron]. Al has 4 P at 2.38 Å [AlP₄ tetrahedron]. P has 2 Al at 2.38 Å and 2 In at 2.57 Å.", "Formation energy: −0.495 eV per atom, from tetragonal In (space group I4/mmm), fcc Al (space group Fm-3m) and black P (space group Cmce; measured enthalpies usually start from red P or else from white P, which lies higher).", "Magnetism: no moments survive from a start with parallel spins.", "Band gap (optB88-vdW): 1.64 eV, direct, at Γ."]}, "run_times": {"this_calculation": ["The learned potential PET-MAD, first guess at the structure, which DFT may not use (8 atoms): 18 s on 4 vCPUs (Intel Xeon).", "VASP, optB88-vdW single point, 2 runs (8 atoms): 27 s (32 k-points, spin-polarised, light settings) and 42 s (147 k-points) on 16 vCPUs (Intel Xeon).", "The learned potential PET-OMat, finite-difference Hessian to precondition DFT's relaxation (8 atoms): 7 s on 4 vCPUs (AMD EPYC).", "VASP, optB88-vdW relaxation (8 atoms, 32 k-points, 3 steps): 62 s on 16 vCPUs (Intel Xeon).", "VASP, optB88-vdW single point with band energies (8 atoms, 75 k-points, bands at 62 k-points): 70 s on 16 vCPUs (Intel Xeon).", "Together these used 55 vCPU-minutes."]}}